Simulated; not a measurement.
{"formula": "CaHfRh2", "space_group": "P4/mmm", "property": "optical response and colour of a metal", "method": {"name": "r²SCAN", "program": "dft", "known_error": "In our tests on 21 metals, its reflectance near 633 nm missed the measured one by 4 percentage points in the median, but by 19 to 28 in copper, TiN and AuAl₂, and in an earlier test by 38 in VN."}, "notes": ["The spectrum is that of independent particles, without local fields or spin–orbit coupling. The free electrons' damping isn't calculated, but taken as 0.1 eV. The transitions between bands are smeared by 0.1 eV, and their lifetimes, which would smooth peaks and dips, are left out.", "A reflectance is a flat surface's at normal incidence, and the colour is that of its mirror reflection in daylight. They and ε are means over polarisations. The film is free-standing and has that mean ε, and the sunlight is AM1.5G. The sphere is far smaller than the wavelength, and a value for a range is a mean over photon energy. The dip is the lowest clear local minimum from 390 to 750 nm, and its place is only rough.", "The lowest plasmon is taken as the first energy at which ε₁ rises through zero with an ε₂ under 2, or under 5 if that zero is sharp. The strongest peak of energy loss can lie far higher. Over 8 eV ε₁ often grazes zero, so the plasmon can be many eV wide, and another zero could have counted. Its energy hasn't been tested against measurement."], "values": {"unscreened_plasma_energy_of_free_electrons_eV": 4.52, "least_unscreened_plasma_energy_over_polarisations_eV": 4.09, "polarisation_of_plasmon_and_onset": "along c", "lowest_plasmon_eV": 11.14, "interband_onset_eV": null, "reflectance_percent": {"450 nm": 34, "550 nm": 47, "633 nm": 51, "650 nm": 52}, "permittivity_at_633_nm": {"ε1": -3.2, "ε2": 11}, "dip_in_reflectance": {"wavelength_nm": 420, "reflectance_percent": 32}, "interband_ε2": {"0.5 eV": 88, "0.75 eV": 56, "1 eV": 31, "1.25 eV": 17, "1.5 eV": 15, "2 eV": 11, "3 eV": 7.8, "5 eV": 11}, "plasmonic_quality_−ε1/ε2_at_633_nm": 0.29, "colour_CIELAB": {"L*": 74, "a*": -1, "b*": 14, "C*": 14}, "sunlight_absorbed_by_an_opaque_piece_percent": 41, "daylight_through_a_10_nm_film_percent": 40, "width_of_hyperbolic_range_eV": 0.0, "absorption_of_a_small_sphere_in_water_um2_per_um3": {"400 to 700 nm": 24, "700 to 1350 nm": 6.7}, "mean_interband_ε2_from_800_to_2500_nm": 38}, "structure": {"cell": {"a": 3.248, "c": 7.035}, "sites": [["Ca", "1a", 0, 0, 0], ["Hf", "1b", 0, 0, 0.5], ["Rh", "2h", 0.5, 0.5, 0.2861]], "relaxed_in": "r²SCAN", "starting_structure": "a calculated one from the Open Quantum Materials Database"}, "ground_state": {"method": "r²SCAN", "program": "dft", "energy_above_hull_meV_per_atom": 0, "magnetic_order": "none"}, "notes_on_the_results": {"notes": ["The free electrons' plasma energy is 4.52 eV (4.1 across c and 5.3 along c). The plasmon is given for light polarised along c, where the crystal conducts best. That polarisation's ε₁ first rises through zero at 2.54 eV, but with an ε₂ of 8.5 that is too damped to count as a plasmon. The lowest zero that is sharp, or has little loss, is the plasmon at 11.14 eV.", "Up to 8 eV, the mean ε₂ of the transitions between bands has a local peak of 12 at 4.6 eV. For light polarised along c, the ε₂ of the transitions between bands is already over 1 at 0.3 eV, the lowest energy that is looked at, so no onset is given. A clear window, in which it stays under 1 just above the plasmon, is looked for only where the plasmon lies under 5 eV.", "At 633 nm, depending on the polarisation, it reflects 52% across c and 49% along c, a contrast of 3 points.", "Between 0.5 and 5 eV, a small sphere of it in water absorbs with its most prominent peak at 3.96 eV, where its cross-section for each volume is 33 μm² per μm³ and ε is 2.5 + 7.2i. By 5 eV that cross-section has risen further, to 44. The sphere's plasmon needs ε₁ near −3.5 and a small ε₂.", "From 4.66 eV to 5.30 eV, ε₁ is negative for one polarisation and positive for another. But to count as hyperbolic it has to be larger in size than ε₂ in both, and no such range is 0.05 eV wide. Within that stretch it comes nearest at 5.04 eV, where ε is −2.6 + 10i across c and 3.5 + 13i along c."]}, "run_times": {"this_property": ["r²SCAN single point with independent-particle optics (4 atoms, 768 k-points, 43 empty bands, k·p interpolation between the k-points): 14 min on 4 vCPUs (AMD EPYC)."]}}